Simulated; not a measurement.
{"series": "Films of SrPt3Al2 (space group P6/mmm) with diffuse faces", "what_changes": "the face and the current's direction", "about": "These values are gathered from the members' own records, and the series may have further members that aren't given here. A pair of members is compared in the methods that have both. The methods disagree on it if two put it in opposite orders, each by more than any stated margin, and it's otherwise too close to tell if one is within that margin. Signs are counted likewise. A percentage is null where the mean size is within the margin. Agreement between methods doesn't show that they're right.", "quantities": [{"quantity": "the resistivity at 10 nm and 295 K, in µΩ cm", "methods_and_checks": ["Plane-wave PAW DFT, on perfect crystals, each at its functional's own 0 K lattice. Each film or square line is a flawless single crystal at 295 K, with the bulk's bands, and with walls that are assumed to scatter every electron diffusely. Grain boundaries, liners, surface states and confinement are left out, so the narrowest widths only show that model's limit. It's solved in the relaxation-time approximation, in which each state takes the transport time of the nearest patch of the Fermi surface in the bulk's full Boltzmann solution for scattering by phonons. A mean is over 192 evenly spread orientations, as for long grains in series. This model passed its lab check on elemental metals' films. With diffuse faces the main method differed from 16 measured rises in resistivity of thin single-crystal films, of 6 elemental metals and nearly all from one laboratory, by 39% on average (12 too low), where our limit for passing is 50%, and gave about half of the one magnet's. It differed from 12 less certain values by a factor of 1.5 on average. An earlier study of this model missed a stricter limit on more films. Lines are unchecked. No compound has a firm check. The indices count a conventional cell whose a, b and c are 5.69, 5.69 and 3.90 Å. Its lattice has imaginary harmonic phonons at 295 K in r²SCAN, RPBE and r²SCAN with spin–orbit coupling, of up to 3.1i meV. Whether the real crystal keeps this structure wasn't calculated."], "members": [{"member": "(0001), with the current along [11-20]", "PBEsol": 40.0}, {"member": "(0001), with the current at right angles to [11-20]", "PBEsol": 40.0}, {"member": "(10-10), with the current along [0001]", "PBEsol": 6.54}, {"member": "(10-10), with the current at right angles to [0001]", "PBEsol": 36.3}, {"member": "(11-20), with the current along [0001]", "PBEsol": 6.61}, {"member": "(11-20), with the current at right angles to [0001]", "PBEsol": 47.1}, {"member": "(10-11), with the current along [-12-10]", "PBEsol": 42.7}, {"member": "(10-11), with the current at right angles to [-12-10]", "PBEsol": 38.4}]}]}